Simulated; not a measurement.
{"formula": "C14H12CdO8S", "space_group": "P2/c", "property": "orbital make-up of the electronic states", "method": {"name": "r²SCAN+rVV10, with Löwdin's projections of the states", "program": "our DFT code", "known_error": "In our tests on 61 crystals, our DFT code and VASP agreed within 0.05 eV on a centre and 1 point on a share nine times in ten, but another choice of orbitals often changes a share by 10 to 60% of itself, and typically moves a centre by 0.1 eV, or by 0.3 for an early metal's d and 0.7 for a metal's p."}, "notes": ["Our DFT code projects the states on free atoms' orbitals, made orthogonal by Löwdin's method, and our own script averages over energy, so counts and shares are approximate.", "A shell's centre is the mean energy of the middle 80% of its filled states, over all its element's atoms, and its marks are the means around their 10% and 90% points. Its count includes its share of the bonds, so a formally empty shell has one too.", "In our tests against measurement (in arXiv:1505.05245 and arXiv:2007.11150), r²SCAN put the d states of Zn and Cd 1.6 to 3.2 eV too high.", "Energies are from the valence-band top, and states are counted down to −12 eV, or −17 for Cd 4d. A shell may have gaps between its marks, so its centre is a mean and needn't be a level. Weight in a distant band can pull a mark far out, and the centre too.", "The shares of the highest filled and the lowest empty state are means over any states that are degenerate with them. Those within 0.3 eV can differ, since a flatter band nearby can outweigh that state.", "The rest of the states lies in shells that aren't named, such as most elements' outer s, or in no orbital, as between the atoms. Most metals' empty p shells aren't projected on, so their neighbours' counts and shares take in part of that weight.", "The remaining notes are on the crystal's structure and ground state.", "The gap in r²SCAN+rVV10 is typically 20 to 30% too narrow, by our tests."], "caution": "Some of these results are doubtful; see the notes after them.", "values": {"filled_shells": {"Cd 4d": {"electrons_per_atom": 10.0, "centre_eV": -6.09, "lower_mark_eV": -6.9, "upper_mark_eV": -4.0}, "H 1s": {"electrons_per_atom": 0.6, "centre_eV": -5.47, "lower_mark_eV": -8.9, "upper_mark_eV": -2.3}, "C 2p": {"electrons_per_atom": 2.7, "centre_eV": -4.12, "lower_mark_eV": -9.0, "upper_mark_eV": -0.3}, "O 2p": {"electrons_per_atom": 4.9, "centre_eV": -3.0, "lower_mark_eV": -7.1, "upper_mark_eV": -0.6}, "S 3p": {"electrons_per_atom": 1.8, "centre_eV": -6.54, "lower_mark_eV": -10.9, "upper_mark_eV": -3.5}}, "shares_within_0.3_eV_of_the_valence_band_top_percent": {"C 2p": 78, "O 2p": 20, "Cd 4d": 1, "the rest": 1}, "shares_within_0.3_eV_of_the_conduction_band_bottom_percent": {"C 2p": 76, "O 2p": 14, "S 3p": 2, "the rest": 7}, "shares_of_the_highest_filled_state_percent": {"C 2p": 77, "O 2p": 21, "the rest": 1}, "shares_of_the_lowest_empty_state_percent": {"C 2p": 77, "O 2p": 13, "S 3p": 3, "the rest": 7}}, "structure": {"cell": {"a": 12.957, "b": 5.191, "c": 12.046, "beta": 116.84}, "sites": [["Cd", "2e", 0, 0.0338, 0.25], ["H", "4g", 0.0828, 0.2565, 0.5983], ["H", "4g", 0.1151, 0.4078, 0.7263], ["H", "4g", 0.1329, 0.3171, 0.1008], ["H", "4g", 0.2808, 0.0048, 0.2373], ["H", "4g", 0.3386, 0.48, 0.9123], ["H", "4g", 0.486, 0.1703, 0.0474], ["C", "4g", 0.1451, 0.3767, 0.423], ["C", "4g", 0.2115, 0.2888, 0.0917], ["C", "4g", 0.2287, 0.4241, 0.0013], ["C", "4g", 0.2933, 0.1118, 0.1671], ["C", "4g", 0.3264, 0.3768, 0.9835], ["C", "4g", 0.3913, 0.0716, 0.1499], ["C", "4g", 0.4086, 0.2015, 0.0587], ["O", "4g", 0.0863, 0.2446, 0.682], ["O", "4g", 0.0778, 0.2643, 0.4567], ["O", "4g", 0.1447, 0.3223, 0.3194], ["O", "4g", 0.4539, 0.2813, 0.8216], ["S", "2f", 0.5, 0.8574, 0.25]], "relaxed_in": "r²SCAN+rVV10", "starting_structure": "a measured one from the Crystallography Open Database"}, "ground_state": {"method": "r²SCAN+rVV10", "program": "our DFT code", "energy_above_hull_meV_per_atom": 198, "magnetic_order": "none"}, "notes_on_the_results": {"notes": ["What a shell has below the lowest energy that is counted, as in the 2s bands of N, O and F, is left out, so its count can be short. That limit may run through a band here, so the marks and centres of S 3p may depend on it.", "The remaining notes are on the crystal's structure and ground state.", "Its volume ends 6% smaller than in the measured structure from which it began. The calculation leaves out thermal and zero-point expansion."]}, "run_times": {"this_property": ["Our DFT code, r²SCAN+rVV10 single point with density of states (72 atoms, 45 k-points, 330-point k-mesh for the density of states): 5.1 min on 16 vCPUs (AMD EPYC)."]}}